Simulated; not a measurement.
{"what": "The least recoil energy that knocks O off a surface, as in sputtering and in the ion step of plasma atomic layer etching", "surface": "bare rutile TiO₂(110)", "kick": "It's given to the O atom, 25° from the outward normal, towards one azimuth that was drawn at random from those with no atom straight ahead.", "series": "Other records change the material, its ending, the modifier, its coverage, the kicked atoms or the angle.", "method": "Born–Oppenheimer molecular dynamics in plane-wave PAW DFT, with r²SCAN in VASP, a cutoff of 400 eV and no dipole correction. It has Γ alone, Gaussian smearing of 0.08 eV, whose free energy it follows, and the PAW files H, O and Ti_pv.", "search": "The kicked atoms are given one common velocity, and the rest start still, at 0 K. Velocity Verlet moves them on VASP's forces, with no thermostat and a time step that keeps each move under about 0.1 Å. As bonds stretch, the electrons are solved again from spin-polarised starts, and a lower state is taken. A trial near the threshold then goes back to about where that state became the lower. The energy that it still gains is added to the outward motion of the kicked atoms and their ligands. A trial ends once the leading atom has turned back, or has come clear, with whatever it carries, by 2.5 Å more than the covalent radii's sum and at least 4 Å, or by 0.8 Å less once it's over the whole slab and pulled by under 0.2 eV/Å. One that does neither in 1.6 ps or 700 steps, or that nears the slab's next image, counts as not leaving. One that is clear counts as leaving if it has energy to spare. That is its kinetic energy along the normal, less the binding that remains and the numerical drift of the total energy, of which a hot molecule, or one with atoms that weren't kicked, is charged only its rise's share. The binding comes from the slab and the fragment calculated apart, each neutral and as it stands. Kicks are tried until one that takes it off and one that doesn't lie within 6%. That assumes that a stronger kick never does less, which can fail where the atom runs into others or can take them with it. Where that seemed likely, a weaker kick was tried too.", "limits": "This is one site and one direction, and counts only the first flight. What leaves is taken to be neutral, and the electrons stay in their lowest state that was found. Their total spin is free to change, which a real flight may be too quick for, and would then cost more. There are no vibrations, which would spread the threshold, and no spin–orbit coupling, which would lower it for a heavy open-shell atom. It isn't the ion energy at which sputtering begins, since an ion passes on only part of its energy, and that has to be turned outwards.", "check_against_measurements": "Three thresholds in r²SCAN were checked against electron-beam damage. A threshold's largest part is the energy to free an atom, which was checked by 24 elements' cohesive energies, without zero-point or spin–orbit terms. In r²SCAN those are a mean of 0.36 eV (6%) off, and the differences between elements 0.51 eV (25%), of which 94% have the right sign. The three thresholds meet the marks that were set beforehand, and those differences miss theirs, of 20%. Neither check has a surface of this sort, so it's unchecked.", "slab": "Ti₃₆H₁₂O₇₈, over 115 Å². The slab was cut from the bulk crystal, with 3 trilayers, of which the lowest is held. Its back has split water, which stands in for the crystal below. Binding on this face swings with the number of layers. On the bare slab, split water is bound about 0.1 eV (8%) more strongly than the mean for six and seven layers, and NH₃ within 2% of it. The slab's highest filled level lies in its lower half, about 0.3 eV inside the upper half's gap. Its lattice is r²SCAN+rVV10's, from our DFT code. Its free atoms were relaxed in r²SCAN in VASP, to a largest force of 0.03 eV/Å.", "threshold_in_r²SCAN": {"eV": 9.97, "between_eV": [9.773, 10.31], "found": "where the spare energy vanishes, by interpolation", "the_O_leaves_just_above_it_as": "O", "ratio_to_the_frozen_removal_energy": 1.22}, "the_kicked_atoms": {"about": "In r²SCAN, before the kick. Bonds are judged by distance, up to 1.25 times the covalent radii's sum, but none is counted between a compound's cations, and only one for an H on a non-metal. Bader's charges scatter by about 0.1 e between like atoms.", "kicked_mass_Da": 16.0, "depth_of_the_O_under_the_highest_atom_Å": 0.0, "bonds_to_the_rest_Å": {"O–Ti": [1.82, 1.83]}, "Bader_charges_e": {"the_kicked_O": -1.0, "mean_of_the_atoms_that_hold_it": {"Ti": 2.25}}, "the_slab's_gap_on_these_k_points_eV": 2.19}, "frozen_removal_energy": {"about": "The energy to take the kicked atoms far away with every atom frozen, theirs and the slab's, as single points on the r²SCAN structure. The slab and the free atoms are each neutral, and each the lowest that a few starting spins led to. The other methods start from r²SCAN's electronic states, and only rVV10 has long-range dispersion. Nothing relaxes, so it's more than a desorption energy.", "eV": {"r²SCAN": 8.17, "r²SCAN+rVV10": 8.27, "PBEsol": 8.54, "RPBE": 7.58, "HSE06": 8.02}, "the_methods": "agree that it costs energy", "spread_eV": 0.97, "spread_%_of_r²SCAN's": 11.8, "moments_in_r²SCAN_μB": {"free O": 2, "the slab that is left": 0.27}}, "trials_in_r²SCAN": [{"kick_eV": 9.773, "outcome": "O comes clear, but would fall back", "after_fs": 190, "steps_calculated": 85, "highest_rise_Å": 2.99, "kinetic_energy_along_the_normal_eV": 0.02, "binding_that_remains_eV": 0.08, "spare_eV": -0.09, "gained_by_changes_of_spin_state_eV": 0.04, "drift_of_the_total_energy_%_of_the_kick": 0.3}, {"kick_eV": 10.31, "outcome": "O leaves", "after_fs": 98, "steps_calculated": 61, "highest_rise_Å": 3.38, "kinetic_energy_along_the_normal_eV": 0.27, "binding_that_remains_eV": 0.07, "spare_eV": 0.16, "gained_by_changes_of_spin_state_eV": 0.04, "drift_of_the_total_energy_%_of_the_kick": 0.4}, {"kick_eV": 10.88, "outcome": "O leaves", "after_fs": 72, "steps_calculated": 51, "highest_rise_Å": 3.4, "kinetic_energy_along_the_normal_eV": 0.77, "binding_that_remains_eV": 0.08, "spare_eV": 0.65, "gained_by_changes_of_spin_state_eV": 0.01, "drift_of_the_total_energy_%_of_the_kick": 0.4}, {"kick_eV": 12.96, "outcome": "O leaves", "after_fs": 44, "steps_calculated": 43, "highest_rise_Å": 3.19, "kinetic_energy_along_the_normal_eV": 2.65, "binding_that_remains_eV": 0.1, "spare_eV": 2.5, "gained_by_changes_of_spin_state_eV": 0.01, "drift_of_the_total_energy_%_of_the_kick": 0.4}], "the_slowest_flight_that_left": {"about": "In r²SCAN, after the kick of 10.31 eV. The rise, the kinetic energy and the pull are along the normal, for the centre of mass of the kicked atoms with any ligands that hung on them, less any that have broken away. Their moment is that within the PAW spheres, which hold only part of it.", "columns": ["fs", "rise_Å", "kinetic_energy_eV", "the_cell's_potential_energy_eV", "pull_back_eV_per_Å", "moment_μB"], "rows": [[5.86, 0.56, 6.44, 2.22, 5.8, 0.0], [11.83, 1.03, 3.64, 4.95, 5.87, 0.0], [20.61, 1.52, 1.91, 6.56, 2.78, 0.94], [33.17, 2.01, 0.84, 7.65, 1.56, 1.16], [53.18, 2.52, 0.39, 8.32, 0.3, 1.4], [78.46, 3.03, 0.3, 8.15, 0.08, 1.48]], "hardest_pull_eV_per_Å": 6.18, "at_a_rise_of_Å": 0.8, "as_O_comes_clear": {"angle_from_the_normal_deg": 61, "kinetic_energy_of_its_sideways_motion_eV": 0.88, "kinetic_energy_of_the_slab_eV": 1.66, "largest_move_of_an_atom_of_the_slab_Å": 0.44}}, "least_energy_of_a_particle_that_could_give_the_kick": {"about": "By the kinematics of one elastic head-on collision, from the r²SCAN threshold. They hold only for one direct hit from behind the atom, as by an electron that has crossed a thin foil, and aren't thresholds for a plasma's ions.", "an_ion_eV": {"He": 15.6, "Ne": 10.1, "Ar": 12.2, "Kr": 18.5, "Xe": 25.7}, "an_electron_keV": 68.2}, "tests_of_the_method": {"The frozen removal energy in r²SCAN on a shifted 2×2 mesh": {"eV": 8.26, "difference_eV": 0.08, "difference_%": 1.0}}, "structure": {"about": "In Å, with atoms counted from 0.", "cell": [[10.972, 0.0, 0.0], [3.312, 10.46, 0.0], [0.0, 0.0, 24.1]], "symbols": ["O", "O", "O", "O", "O", "O", "H", "H", "H", "H", "H", "H", "H", "H", "H", "H", "H", "H", "O", "O", "O", "O", "O", "O", "Ti", "Ti", "Ti", "Ti", "Ti", "Ti", "Ti", "Ti", "Ti", "Ti", "Ti", "Ti", "O", "O", "O", "O", "O", "O", "O", "O", "O", "O", "O", "O", "O", "O", "O", "O", "O", "O", "O", "O", "O", "O", "O", "O", "Ti", "Ti", "Ti", "Ti", "Ti", "Ti", "Ti", "Ti", "Ti", "Ti", "Ti", "Ti", "O", "O", "O", "O", "O", "O", "O", "O", "O", "O", "O", "O", "O", "O", "O", "O", "O", "O", "O", "O", "O", "O", "O", "O", "Ti", "Ti", "Ti", "Ti", "Ti", "Ti", "Ti", "Ti", "Ti", "Ti", "Ti", "Ti", "O", "O", "O", "O", "O", "O", "O", "O", "O", "O", "O", "O", "O", "O", "O", "O", "O", "O"], "positions": [[3.415, 10.298, 2.391], [2.484, 1.582, 2.391], [4.865, 3.325, 2.391], [7.245, 5.068, 2.391], [9.626, 6.812, 2.391], [12.007, 8.555, 2.391], [0.693, 0.504, 2.0], [3.074, 2.247, 2.0], [5.455, 3.991, 2.0], [7.835, 5.734, 2.0], [10.216, 7.477, 2.0], [12.597, 9.221, 2.0], [8.581, 3.255, 2.433], [10.962, 4.998, 2.433], [2.371, 6.741, 2.433], [4.751, 8.485, 2.433], [7.132, 10.228, 2.433], [6.201, 1.511, 2.433], [9.057, 2.615, 3.001], [11.438, 4.358, 3.001], [2.846, 6.102, 3.001], [5.227, 7.845, 3.001], [7.608, 9.588, 3.001], [6.676, 0.872, 3.001], [0.0, 0.0, 4.27], [2.381, 1.743, 4.27], [4.761, 3.487, 4.27], [7.142, 5.23, 4.27], [9.523, 6.973, 4.27], [11.903, 8.717, 4.27], [10.247, 3.487, 4.27], [1.656, 5.23, 4.27], [4.037, 6.973, 4.27], [6.417, 8.717, 4.27], [5.486, 0.0, 4.27], [7.867, 1.743, 4.27], [11.413, 1.895, 4.27], [2.822, 3.639, 4.27], [5.202, 5.382, 4.27], [7.583, 7.125, 4.27], [9.964, 8.869, 4.27], [9.032, 0.152, 4.27], [9.082, 5.078, 4.27], [11.463, 6.821, 4.27], [2.871, 8.565, 4.27], [5.252, 10.308, 4.27], [4.321, 1.591, 4.27], [6.701, 3.335, 4.27], [9.057, 2.615, 5.538], [11.438, 4.358, 5.538], [2.846, 6.102, 5.538], [5.227, 7.845, 5.538], [7.608, 9.588, 5.538], [6.676, 0.872, 5.538], [3.334, 10.45, 6.318], [2.403, 1.734, 6.318], [4.783, 3.477, 6.318], [7.164, 5.221, 6.318], [9.545, 6.964, 6.318], [11.926, 8.707, 6.318], [9.095, 2.578, 7.694], [11.476, 4.321, 7.694], [2.885, 6.064, 7.695], [5.265, 7.808, 7.695], [7.646, 9.551, 7.694], [6.714, 0.834, 7.694], [1.24, 0.83, 7.487], [3.621, 2.574, 7.487], [6.001, 4.317, 7.487], [8.382, 6.061, 7.487], [10.763, 7.804, 7.487], [13.143, 9.547, 7.487], [9.503, 4.515, 7.575], [11.884, 6.258, 7.575], [3.292, 8.001, 7.575], [5.673, 9.744, 7.575], [4.741, 1.028, 7.575], [7.122, 2.771, 7.575], [11.025, 2.436, 7.566], [2.434, 4.18, 7.566], [4.814, 5.923, 7.566], [7.195, 7.666, 7.566], [9.576, 9.41, 7.566], [8.644, 0.693, 7.566], [3.329, 10.453, 8.869], [2.398, 1.736, 8.869], [4.779, 3.479, 8.869], [7.16, 5.223, 8.869], [9.54, 6.966, 8.869], [11.921, 8.709, 8.869], [9.077, 2.597, 9.55], [11.457, 4.341, 9.55], [2.866, 6.084, 9.55], [5.247, 7.828, 9.55], [7.628, 9.571, 9.55], [6.696, 0.854, 9.55], [3.332, 10.447, 10.675], [2.401, 1.73, 10.675], [4.782, 3.473, 10.675], [7.162, 5.217, 10.675], [9.543, 6.96, 10.675], [11.924, 8.704, 10.675], [10.266, 3.472, 11.038], [1.675, 5.216, 11.038], [4.056, 6.959, 11.038], [6.436, 8.702, 11.038], [8.817, 10.446, 11.038], [7.885, 1.729, 11.038], [11.461, 1.841, 11.005], [2.87, 3.584, 11.005], [5.251, 5.328, 11.005], [7.631, 7.071, 11.005], [10.012, 8.814, 11.005], [9.081, 0.098, 11.006], [9.071, 5.106, 10.999], [11.451, 6.849, 10.999], [2.86, 8.593, 10.999], [5.241, 10.336, 10.999], [4.309, 1.619, 10.999], [6.69, 3.363, 10.999], [9.073, 2.604, 12.113], [11.454, 4.347, 12.113], [2.863, 6.091, 12.113], [5.244, 7.834, 12.113], [7.624, 9.578, 12.113], [6.693, 0.861, 12.113]], "held_atoms": [0, 1, 2, 3, 4, 5, 6, 7, 8, 9, 10, 11, 12, 13, 14, 15, 16, 17, 18, 19, 20, 21, 22, 23, 24, 25, 26, 27, 28, 29, 30, 31, 32, 33, 34, 35, 36, 37, 38, 39, 40, 41, 42, 43, 44, 45, 46, 47, 48, 49, 50, 51, 52, 53], "kicked_atoms": [120], "direction_of_the_kick": [0.276, 0.32, 0.906], "moves_of_over_0.2_Å_by_the_end_of_the_trial_at_10.31_eV": {"Ti 60": [0.0, 0.02, 0.29], "Ti 65": [0.01, 0.02, -0.28], "O 90": [0.03, 0.01, 0.31], "O 91": [-0.05, -0.07, 0.25], "Ti 102": [0.2, 0.18, 0.16], "Ti 107": [-0.24, -0.18, -0.32], "O 108": [-0.02, 0.03, 0.31], "O 114": [0.02, -0.05, 0.35], "O 120": [2.52, 2.59, 3.38], "O 121": [0.16, 0.09, 0.25]}}, "run_times": ["r²SCAN relaxation in VASP (126 atoms): 851 s on 32 vCPUs (AMD EPYC).", "single point in VASP (r²SCAN), 8 runs (125 to 126 atoms): 134 to 1,802 s each on 32 vCPUs (AMD EPYC, Intel Xeon).", "single points of a free atom or molecule in VASP, in several spin states (r²SCAN) (1 atoms): 37 s on 16 vCPUs (AMD EPYC).", "a leg of a r²SCAN trajectory in VASP, 21 runs (126 atoms): 1,575 to 7,875 s each on 32 vCPUs (AMD EPYC, Intel Xeon).", "single points in VASP (r²SCAN, r²SCAN+rVV10, PBEsol, RPBE), 2 runs (125 to 126 atoms): 203 to 852 s each on 32 vCPUs (AMD EPYC, Intel Xeon).", "single points of a free atom or molecule in VASP, in several spin states (r²SCAN, r²SCAN+rVV10, PBEsol, RPBE) (1 atoms): 45 s on 16 vCPUs (AMD EPYC).", "r²SCAN single point in VASP, with Bader's charges by critic2 (126 atoms): 179 s on 32 vCPUs (AMD EPYC).", "single points in VASP (r²SCAN, HSE06), 2 runs (125 to 126 atoms): 1,381 to 3,208 s each on 32 vCPUs (AMD EPYC).", "single points of a free atom or molecule in VASP, in several spin states (r²SCAN, HSE06) (1 atoms): 55 s on 16 vCPUs (AMD EPYC)."]}